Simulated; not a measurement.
{"property": "adsorption energy", "adsorbate": "WF6", "adsorbate_name": "tungsten hexafluoride", "adsorbate_formula": "F6W", "surface": "bare C54-TiSi₂(001)", "series": ["Adsorption of compounds of W on bare C54-TiSi₂(001), changing the ligands", "Adsorption of the compounds MF6 on bare C54-TiSi₂(001), changing the central atom M", "Adsorption of WF6 on bare silicides and aluminides, changing the compound"], "definition": "The energy of the slab with one adsorbate, less those of the relaxed clean slab and the free adsorbate, so that a negative one means binding. It has no zero-point, thermal or spin–orbit term.", "method": "Plane-wave PAW DFT, with a dipole correction and Gaussian smearing of 0.2 eV, extrapolated to none. r²SCAN+rVV10 relaxed the slabs at a cutoff of 570 eV with a shifted 2×2 mesh, and their energies are single points with a Γ-centred 3×3 mesh. rev-vdW-DF2, vdW-DF2 and optB88-vdW each relaxed the lowest structure and its references again, with no search of its own (so a looser form may be lower in it) and with the slab scaled to its own lattice, at 510 eV (570 for vdW-DF2 and optB88-vdW). The free adsorbate is in a box, at Γ with 0.01 eV of smearing. The DFT code's cutoffs are the middle of a smooth edge, and its single points have its search for lower electronic states. The slab's runs have no spin, and that with the adsorbate was tested for a magnetic state.", "slab": "The slab was cut from the bulk crystal, with 4 atomic layers. The lowest 2 are held at the bulk's places. Its cell has 32 Ti and 64 Si, and one adsorbate on one side, which is 0.64 per nm².", "search": "The learned potential PET-MAD with D3 and another learned potential proposed poses from 240 starts and 48 further moves. DFT took a few steps in 12 trials, and went on to relax 4. The search was for the whole molecule, and didn't look for its reactions, whose products may lie much lower. Starts were put in contact, so a barrier may lie between the gas and a structure here.", "known_errors": "This sort of face wasn't checked against measurements. On others r²SCAN+rVV10 mostly bound small adsorbates too strongly, with mean errors of 23% for atoms, radicals and CO on bare metals, 31% for other molecules there and 41% on bare conducting compounds. Against the RPA on its own structures, on Cu, Ru, Mo and TiN, r²SCAN+rVV10 bound molecules more strongly by 0.42 eV on average (44%, in 38 cases), and atoms and radicals by 0.45 eV (12%, in 17). rev-vdW-DF2 did so by 21% and 13%. In 70 random cases, two searches that were at least as thorough as this one differed by over 0.05 eV in five (by up to 1.2 eV, or about 50%), and in a sixth only one of them found a minimum with the molecule whole. So a lower structure is missed in a few per cent or more. In 25 cases, 1.3 to 2 times the area moved the energy by 0.02 eV on average (1%), and 0.19 at most. On ten metallic faces two more held layers moved CO's and O's energies by 0.06 eV on average (2%), and by 0.13 at most.", "notes": ["This four-layer slab takes a slight (2×1) distortion, which is calculated and not a measured one.", "The energies here count from a higher, metastable form."], "adsorption_energy_eV": {"r²SCAN+rVV10": -3.15, "rev-vdW-DF2": -2.84, "vdW-DF2": null, "optB88-vdW": -2.98}, "why_null": {"vdW-DF2": "The slab doesn't keep its form in that functional, where atoms of the clean one moved by up to 1.0 Å."}, "agreement": "The 3 functionals agree on the sign. They span 0.31 eV, or 10% of r²SCAN+rVV10's value.", "lower_product_from_another_start": {"about": "So in r²SCAN+rVV10 the whole adsorbate is at best metastable. The barrier to this wasn't calculated and may be high, and other products may lie lower.", "binding": "It is split into F4W (bonded to the surface's Si and Ti), F (bonded to the surface's Si and Ti) and F (bonded to the surface's Ti). Within the adsorbate 2 W–F bonds opened. Within the slab 2 Si–Si and 2 Si–Ti bonds opened and 1 Si–Ti and 2 Si–Si bonds formed.", "energy_from_the_same_zero_eV": {"r²SCAN+rVV10": -5.18, "rev-vdW-DF2": -4.82, "vdW-DF2": null, "optB88-vdW": -5.16}, "why_null": {"vdW-DF2": "The slab doesn't keep its form in that functional, where atoms of the clean one moved by up to 1.0 Å."}}, "log10_of_the_desorption_rate_per_s": {"about": "Only an estimate, which takes the binding energy for the barrier. Its prefactor of 1e16 per second is assumed, and could be off by two or three powers of ten. Each 0.1 eV of error in the energy is about another, and r²SCAN+rVV10 mostly binds too strongly, so the true rate is probably higher, and may lie outside the range. A reaction may come first.", "150 °C": {"r²SCAN+rVV10": -22, "range_over_the_functionals": [-22, -18]}, "300 °C": {"r²SCAN+rVV10": -12, "range_over_the_functionals": [-12, -9]}}, "in_r²SCAN+rVV10": {"geometry": {"about": "A bond here is a distance within 0.4 Å of the sum of two covalent radii, or 0.3 Å with H.", "binding": "Its W is bonded to 2 Si and 1 Ti of the surface; 3 of its F are each bonded to 1 Ti of the surface.", "bonds_to_the_surface": {"adsorbate W (which had bonds to 6 F) to surface Ti": {"ang": [2.75], "bond_index_ICOBI": [0.43]}, "adsorbate F (which had bonds to 1 W) to surface Ti": {"ang": [1.94, 2.05, 2.09], "bond_index_ICOBI": [0.47, 0.34, 0.3]}, "adsorbate W (which had bonds to 6 F) to surface Si": {"ang": [2.55, 2.55], "bond_index_ICOBI": [0.52, 0.52]}}, "height_of_its_lowest_F_over_the_outermost_Si_and_Ti_ang": 1.9, "its_most_changed_bonds_free_and_adsorbed_ang": {"W–F": [[1.838, 2.154], [1.838, 2.117], [1.838, 2.113], [1.838, 1.953]]}, "largest_move_in_the_slab_but_for_H_ang": {"Si": 0.36}, "shortest_distance_to_its_periodic_images_ang": 8.54}, "parts_of_the_energy_eV": {"straining_the_slab": 0.7, "straining_the_adsorbate": 6.11, "joining_the_two_in_those_shapes": -9.96}, "rVV10's_term_within_the_whole_eV": -0.46, "bader_charges_e": {"net_on_the_adsorbate's_atoms": -1.86, "at_its_closest_bonds_before_and_after": {"adsorbate W (which had bonds to 6 F)": [3.51, 2.26], "surface Si": [-0.58, -0.42], "adsorbate F (which had bonds to 1 W)": [-0.58, -0.71], "surface Ti": [1.23, 1.53]}}, "dipole_of_the_free_adsorbate_debye": 0.0, "work_function_clean_and_covered_eV": [3.84, 5.18], "d_band_centre_of_the_clean_site_from_the_fermi_level_eV": {"Ti": 0.97}, "structure": {"about": "In Å, from the slab's nearest atom, with z along the outward normal.", "cell_ang": [[12.547, 0.0, 0.0], [-1.763, 12.492, 0.0], [0.0, 0.0, 27.0]], "adsorbate": ["W -0.42 -2.43 1.87", "F 0.44 -4.36 1.72", "F -2.14 -1.59 2.26", "F -0.47 -2.79 3.74", "F -1.80 -4.04 1.82", "F 1.47 -2.19 2.27", "F -0.06 -0.31 1.92"], "nearest_atoms_of_the_slab": ["Ti 0.00 0.00 0.00", "Ti -0.83 -4.46 0.06", "Si 0.96 -2.37 -0.27", "Si -1.79 -2.02 -0.24", "Si 1.99 -5.23 -0.25", "Si -3.67 -3.82 -0.25", "Si 2.82 -0.59 -0.22", "Si 0.03 -7.04 -0.17", "Ti 3.69 -3.04 -0.21", "Ti -4.52 -1.41 -0.21", "Si -2.81 0.73 -0.23", "Si -2.58 -6.84 -0.22", "Si -0.82 2.56 -0.19", "Si 1.76 2.35 -0.21"]}}, "as_the_other_functionals_relaxed_it": {"rev-vdW-DF2": {"lattice_longer_by_percent": 0.6, "binding": "3 of its F are each bonded to 1 Ti of the surface; its W is bonded to 2 Si of the surface.", "bond_from_its_F_to_Ti_ang": 1.96}, "optB88-vdW": {"lattice_longer_by_percent": 1.0, "binding": "3 of its F are each bonded to 1 Ti of the surface; its W is bonded to 2 Si of the surface.", "bond_from_its_F_to_Ti_ang": 1.96}}, "orbital_levels_from_the_vacuum_eV": {"about": "An empty level within 1.2 eV of the vacuum is left out.", "r²SCAN+rVV10": {"free_adsorbate": {"highest_filled": -11.17, "lowest_empty": -5.23}}}, "runs_below": "They are those on the slab with its adsorbate, and any that ran out of memory. The references' had like inputs, and are left out with their warnings. The first steps were stopped after six on purpose, which the DFT code can call a failure.", "run_times": ["relaxations with a learned potential, and not DFT (103 atoms): 37 s on one shared H100.", "search for poses with the learned potential PET-MAD-S 1.6.0 and D3 (103 atoms): 763 s on 16 vCPUs (Intel Xeon).", "r²SCAN+rVV10 first steps from several poses in the DFT code, 4 runs (103 atoms): 328 to 1,116 s each on 8 vCPUs (AMD EPYC).", "r²SCAN+rVV10 relaxation, 3 runs (103 atoms): 231 to 681 s each on 8 vCPUs (AMD EPYC).", "r²SCAN+rVV10 single point (103 atoms): 827 s on 32 vCPUs (AMD EPYC).", "r²SCAN+rVV10 single point (103 atoms): 194 s on 16 vCPUs (AMD EPYC).", "rev-vdW-DF2 relaxation, 2 runs (103 atoms): 162 to 308 s each on 8 vCPUs (AMD EPYC, Intel Xeon).", "rev-vdW-DF2 single point, 2 runs (103 atoms): 51 to 64 s each on 16 vCPUs (AMD EPYC).", "vdW-DF2 relaxation, 2 runs (103 atoms): 448 to 459 s each on 8 vCPUs (Intel Xeon).", "vdW-DF2 single point, 2 runs (103 atoms): 66 to 91 s each on 16 vCPUs (AMD EPYC, Intel Xeon).", "optB88-vdW relaxation, 2 runs (103 atoms): 234 to 610 s each on 8 vCPUs (Intel Xeon).", "optB88-vdW single point, 2 runs (103 atoms): 80 to 197 s each on 16 vCPUs (Intel Xeon)."]}